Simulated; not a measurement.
{"series": "Loss of hmds from MH(hmds) as a radical, in the gas", "what_changes": "the central atom, M", "about": "These values are gathered from the members' own records, and the series may have further members that aren't given here. A pair of members is compared in the methods that have both. The methods disagree on it if two put it in opposite orders, each by more than any stated margin, and it's otherwise too close to tell if one is within that margin. Signs are counted likewise. A percentage is null where the mean size is within the margin. Agreement between methods doesn't show that they're right.", "quantities": [{"quantity": "the reaction's enthalpy at 298 K, in kJ/mol", "methods_and_checks": ["Single points, in Gaussian bases, on PBE0-D3(BJ) structures, with shared vibrational and spin–orbit terms. CCSD(T) is in a triple-zeta basis, with MP2's correction to quadruple zeta. A member may never have been made. The check that follows covers only the members that are marked as within it. On 36 measured main-group bond enthalpies (nearly all to H, halogens or alkyls, and none of them to Ga or In), ωB97M-V is off by a mean of 10 kJ/mol (3.1%), and passes the marks that were set beforehand."], "members": [{"member": "ZnH(hmds)", "note": "ωB97M-V's reaction energy is 30 kJ/mol below CCSD(T)'s 435 (both electronic), so the main value is unsure.", "ωB97M-V": 394.4, "PBE0-D3(BJ)": 378.1, "r²SCAN-D4": 374.6, "ωB97M(2)": 407.6, "CCSD(T)": 424.0}, {"member": "SeH(hmds)", "ωB97M-V": 248.9, "PBE0-D3(BJ)": 247.3, "r²SCAN-D4": 230.6, "ωB97M(2)": 261.6, "CCSD(T)": 256.2}, {"member": "TeH(hmds)", "note": "TeH has a degenerate ground state, whose spin–orbit lowering (about 22 kJ/mol to first order) is treated only roughly, and may be missed in part or wholly. Every method shares that error.", "ωB97M-V": 224.8, "PBE0-D3(BJ)": 223.0, "r²SCAN-D4": 203.7, "ωB97M(2)": 237.6, "CCSD(T)": 234.5}], "agreement": {"margin": 4.0, "all methods": {"on_each_member's_sign": {"agree": 3, "disagree": 0}, "on_each_pair's_order": {"agree": 3, "disagree": 0}}, "PBE0-D3(BJ) against ωB97M-V": {"on_each_member's_sign": {"agree": 3, "disagree": 0}, "on_each_pair's_order": {"agree": 3, "disagree": 0}, "mean_difference": -6.57, "mean_absolute_difference_as_percent_of_the_mean_size": 2.3, "mean_absolute_difference_in_changes_between_members_as_percent_of_their_mean_size": 8.7}, "r²SCAN-D4 against ωB97M-V": {"on_each_member's_sign": {"agree": 3, "disagree": 0}, "on_each_pair's_order": {"agree": 3, "disagree": 0}, "mean_difference": -19.7, "mean_absolute_difference_as_percent_of_the_mean_size": 6.8, "mean_absolute_difference_in_changes_between_members_as_percent_of_their_mean_size": 1.7}, "ωB97M(2) against ωB97M-V": {"on_each_member's_sign": {"agree": 3, "disagree": 0}, "on_each_pair's_order": {"agree": 3, "disagree": 0}, "mean_difference": 12.9, "mean_absolute_difference_as_percent_of_the_mean_size": 4.5, "mean_absolute_difference_in_changes_between_members_as_percent_of_their_mean_size": 0.3}, "CCSD(T) against ωB97M-V": {"on_each_member's_sign": {"agree": 3, "disagree": 0}, "on_each_pair's_order": {"agree": 3, "disagree": 0}, "mean_difference": 15.5, "mean_absolute_difference_as_percent_of_the_mean_size": 5.4, "mean_absolute_difference_in_changes_between_members_as_percent_of_their_mean_size": 13.1}}}, {"quantity": "the length of the bond that breaks, in Å", "methods_and_checks": ["Relaxed in PBE0-D3(BJ), in the DFT code. On 33 measured gas-phase bond lengths, PBE0-D3(BJ) is off by a mean of 0.009 Å (0.5%), and passes the marks that were set beforehand."], "members": [{"member": "ZnH(hmds)", "PBE0-D3(BJ)": 1.823}, {"member": "SeH(hmds)", "PBE0-D3(BJ)": 1.861}, {"member": "TeH(hmds)", "PBE0-D3(BJ)": 2.028}]}]}